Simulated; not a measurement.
{"formula": "CsLi6TaO6", "space_group": "R-3m", "property": "relaxed structure and formation energy", "method": {"name": "r²SCAN", "program": "dft", "known_error": "On oxides and halides in our tests, it missed measured formation enthalpies by 0.07 eV per atom and volumes by 1% on average. Its competing phases and elements may have used any of our builds. Put on one zero, their energies agreed within 0.13 meV per atom in nine of ten, but about one magnetic run in fifty ended in another state."}, "notes": ["A learned potential took the relaxation's first steps, and DFT finished it. No distortion of lower symmetry was looked for, except any that an order of spins or orbitals brings, so the crystal may be unstable against one.", "The values with spin–orbit coupling rest on a further run, with no atom moved. All the others leave it out.", "The hull is built from a list of measured and predicted phases of these elements, in the same method. Most of those were relaxed by a learned potential and then loosely by DFT, which in a few left the potential's cell as it was.", "In our tests the cohesive energies of 22 transition metals missed by 0.4 eV per atom on average, and a compound carries its elements' errors in proportion.", "The formation energy is relative to bcc Cs, bcc Li, bcc Ta and O₂ molecules.", "Our list of phases has no other structure of this formula, so none was compared.", "In a wide-gap oxide of Ti, V, Nb, Ta, Mo or W, the gap in r²SCAN is typically 0 to 15% below the measured edge of absorption, by our tests."], "values": {"formation_energy_eV_per_atom": -2.346, "energy_above_hull_meV_per_atom": 8, "cohesive_energy_eV_per_atom": 4.86, "band_gap_eV": 4.88, "gap_is_direct": false, "least_direct_gap_eV": 5.2, "density_g_per_cm3": 5.1, "volume_Å3_per_atom": 10.51, "magnetic_order": "none", "formation_energy_with_spin_orbit_eV_per_atom": -2.345, "band_gap_with_spin_orbit_eV": 4.81, "least_direct_gap_with_spin_orbit_eV": 5.05, "dimensions_of_bonding": 3, "is_polar": false, "nearest_neighbours_Å": {"Li–O": 1.96, "Ta–O": 2.02, "Cs–Li": 3.0}, "neighbours": {"Cs": "12 Li at 3.00 Å and 12 O (6 at 3.08 and 6 at 3.12 Å) [distorted CsO₁₂ icosahedron]", "Li": "4 O (2 at 1.96 and 2 at 2.01 Å), 5 Li (2 at 2.45, 1 at 2.63 and 2 at 2.85 Å), 1 Ta at 2.85 Å and 2 Cs at 3.00 Å", "Ta": "6 O at 2.02 Å [TaO₆ octahedron, angles 87 to 93°]", "O": "4 Li (2 at 1.96 and 2 at 2.01 Å), 1 Ta at 2.02 Å and 2 Cs at 3.08 and 3.12 Å"}, "shortest_distances_of_other_pairs_Å": {"Cs–Ta": 3.67}, "lowest_mixture_of_other_formulas": [{"formula": "Li8Ta2O9", "space_group": "P-1", "share_of_atoms": 0.452, "formation_energy_eV_per_atom": -2.616, "structure_is_by_analogy": true}, {"formula": "Li2O", "space_group": "Fm-3m", "share_of_atoms": 0.357, "formation_energy_eV_per_atom": -1.982, "structure_is_from": "the Materials Project"}, {"formula": "Cs3TaO4", "space_group": "Pnma", "share_of_atoms": 0.191, "formation_energy_eV_per_atom": -2.432, "structure_is_from": "Alexandria"}], "energy_above_that_mixture_meV_per_atom": 8}, "structure": {"cell": {"a": 8.326, "c": 7.35}, "sites": [["Cs", "3a", 0, 0, 0], ["Li", "18g", 0.3419, 0, 0.5], ["Ta", "3b", 0, 0, 0.5], ["O", "18h", 0.1175, 0.8825, 0.6498]], "relaxed_in": "r²SCAN", "before_relaxation": {"source": "a calculated one, made by putting other elements into a structure from the Materials Project or the Crystallography Open Database and relaxing it with the learned potential PET-OMat", "space_group": "R-3m", "cell": {"a": 8.417, "c": 7.397}, "sites": [["Cs", "3a", 0, 0, 0], ["Li", "18g", 0.3412, 0, 0.5], ["Ta", "3b", 0, 0, 0.5], ["O", "18h", 0.1173, 0.8827, 0.6499]]}}, "notes_on_the_results": {"notes": ["Through its 4 O, Li shares edges with 3 Li and 1 Ta, and corners with 6 Li (Li–O–Li 93 to 135°) and 2 Ta. Through its 6 O, Ta shares edges with 6 Li, and corners with 12 Li. That count leaves out Cs.", "The relaxed crystal is itself among the listed phases, one from OQMD.", "No moments survive from a start with parallel spins.", "The band gap is indirect, from Γ to the zone-boundary point k = (0.5, 0.5, 0). The least direct gap lies at Γ. Here k is in the reciprocal axes of the conventional cell."]}, "run_times": {"relaxation_and_ground_state": ["The learned potential PET-MAD, first guess at the structure, which DFT may not use (14 atoms): 9 s on 4 vCPUs (AMD EPYC).", "r²SCAN single point, 3 runs (14 atoms): from 5 s (54 k-points) to 10 s (7×7×7 k-mesh) on 4 vCPUs (Intel Xeon), summing to 22 s.", "r²SCAN relaxation (14 atoms, 80 k-points, 5 steps): 9 s on 4 vCPUs (Intel Xeon).", "r²SCAN single point with band energies, 2 runs (14 atoms, 80 k-points): 9 s (bands at 65 k-points) and 9 s (bands at 19 k-points) on 4 vCPUs (Intel Xeon).", "r²SCAN+SOC single point with band energies (14 atoms, 54 k-points, bands at 10 k-points): 6 s on 16 vCPUs (Intel Xeon).", "Together these used 5.5 vCPU-minutes."]}}